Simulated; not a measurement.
{"formula": "Al2WO6", "space_group": "P-31m", "property": "lattice thermal conductivity", "of": {"temperature_K": 600}, "method": {"name": "the phonons' Boltzmann equation with three-phonon, four-phonon and isotope scattering, and wave-like tunnelling between branches, on forces from r²SCAN", "program": "The DFT code, phono3py 4.13 and FourPhonon 1.3, with our own scripts for the force constants", "known_error": "In our test of r²SCAN near 300 K on 44 crystals that are bonded in three dimensions, it lay typically 13% above single crystals' measured values and 50% above polycrystals', and one in ten was off by a factor of 2."}, "notes": ["The crystal is taken as perfectly ordered, and any mixing of its elements on one kind of site, as in a solid solution, would usually lower the conductivity, and greatly if their masses differ widely.", "The conductivity is a mean over directions, for the perfect lattice as it is at 0 K, whether or not that survives to this temperature.", "The force constants were fitted to the forces in 100 randomly displaced supercells, with Born charges found by perturbation theory with r²SCAN.", "The strongest bonds set the cubic forces' share, which says little of a loosely held atom.", "The carriers' medians are weighted by the heat that each mode carries, and that of the free path needn't be the product of the other two. These medians follow whichever modes still carry the heat, so more scattering can raise them.", "Branches are counted from the lowest at each wavevector.", "The phonons' mesh has 1,331 wavevectors, and a listed mode's share of the heat is that of all its equivalent wavevectors together. The modes nearest Γ also stand for the longer waves that the mesh misses, so their shares, and those of the lowest frequencies, depend on the mesh.", "Tunnelling between branches is in the conductivity, and is left out of the shares of the heat and of the medians.", "The grains' walls are taken to scatter every phonon. The values by axis within one grain have the bulk crystal's tunnelling.", "Wavevectors q are in the reciprocal axes of the conventional cell.", "The values leave out spin–orbit coupling.", "The remaining notes are on the crystal's structure and ground state.", "The gap in r²SCAN is typically 20 to 30% too narrow, by our tests."], "structure": {"cell": {"a": 4.755, "c": 4.274}, "sites": [["Al", "2c", "1/3", "2/3", 0], ["W", "1b", 0, 0, 0.5], ["O", "6k", 0.331, 0, 0.2405]], "relaxed_in": "r²SCAN", "starting_structure": "a calculated one, made by putting other elements into a structure from the Materials Project or the Crystallography Open Database and relaxing it with the learned potential PET-OMat"}, "values": {"conductivity_W_per_m_K": 9.7, "conductivity_by_axis_W_per_m_K": {"a": 9.2, "b": 9.2, "c": 11}, "isotopically_pure_conductivity_W_per_m_K": 9.7, "conductivity_in_100_nm_grains_W_per_m_K": 7.3, "conductivity_by_axis_within_one_100_nm_grain_W_per_m_K": {"a": 7.1, "b": 7.1, "c": 7.7}, "frequency_below_which_heat_is_carried_in_100_nm_grains_cm-1": {"50%": 139, "90%": 470}, "percent_of_heat_by_the_lowest_three_branches_in_100_nm_grains": 68, "lattice_thermal_diffusivity_mm2_per_s": 2.4, "isochoric_heat_capacity_MJ_per_m3_K": 3.98, "heat_carriers": {"median_free_path_nm": 20, "median_speed_km_per_s": 4.4, "median_lifetime_ps": 4.1, "percent_of_heat_capacity_that_carries_half_the_heat": 1.1}, "frequency_below_which_heat_is_carried_cm-1": {"50%": 120, "90%": 425}, "percent_of_heat_by_frequency_cm-1": {"0 to 100": 40, "100 to 200": 36, "200 to 300": 5, "300 to 400": 8, "400 to 500": 6, "500 to 600": 4, "over 600": 1}, "percent_of_heat_by_branch": {"1": 27, "2": 23, "3": 26, "4": 2, "5": 2, "6": 2, "7 to 27": 19}, "modes_that_carry_the_most_heat": [{"branch": 1, "at": "q = (1/11, 0, 1/11)", "equivalent_wavevectors": 12, "frequency_cm-1": 48, "speed_km_per_s": 4.4, "lifetime_ps": 37, "percent_of_heat": 5.7}, {"branch": 3, "at": "q = (1/11, 0, 0)", "equivalent_wavevectors": 6, "frequency_cm-1": 62, "speed_km_per_s": 8.1, "lifetime_ps": 16, "percent_of_heat": 4.8}, {"branch": 3, "at": "q = (0, 0, 1/11)", "equivalent_wavevectors": 2, "frequency_cm-1": 59, "speed_km_per_s": 8.2, "lifetime_ps": 40, "percent_of_heat": 4.2}, {"branch": 3, "at": "q = (1/11, 0, 1/11)", "equivalent_wavevectors": 12, "frequency_cm-1": 91, "speed_km_per_s": 8.5, "lifetime_ps": 6.7, "percent_of_heat": 3.7}, {"branch": 2, "at": "q = (1/11, 0, 0)", "equivalent_wavevectors": 6, "frequency_cm-1": 44, "speed_km_per_s": 5.8, "lifetime_ps": 20, "percent_of_heat": 3.0}, {"branch": 2, "at": "q = (1/11, 0, 1/11)", "equivalent_wavevectors": 12, "frequency_cm-1": 55, "speed_km_per_s": 5.4, "lifetime_ps": 11, "percent_of_heat": 2.4}, {"branch": 1, "at": "q = (1/11, 0, 0)", "equivalent_wavevectors": 6, "frequency_cm-1": 36, "speed_km_per_s": 4.8, "lifetime_ps": 19, "percent_of_heat": 1.9}, {"branch": 3, "at": "q = (1/11, 0, 2/11)", "equivalent_wavevectors": 12, "frequency_cm-1": 134, "speed_km_per_s": 7.4, "lifetime_ps": 4.6, "percent_of_heat": 1.5}], "heat_capacity_weighted_anharmonic_linewidth_percent_of_frequency": 2.1, "cubic_forces_at_classical_thermal_displacements_percent_of_harmonic": 16, "four_phonon_percent_of_heat_carrying_phonons_scattering": 5, "tunnelling_percent_of_conductivity": 7}, "ground_state": {"method": "r²SCAN", "program": "dft", "energy_above_hull_meV_per_atom": 35, "magnetic_order": "none"}, "notes_on_the_results": {"notes": ["The conductivity would be 6% higher without four-phonon scattering, and unchanged in the relaxation-time approximation.", "Our own correction for the longest sound waves, which phono3py's mesh samples poorly, gives 11% of the conductivity.", "Tunnelling isn't calculated again for the mean values without four-phonon scattering, with one isotope of each element and in grains, but is held at 0.66 W/(m K).", "By the fitted force constants, the lowest optical mode at Γ is 262 cm⁻¹, moving the atoms mostly along c, with 69% of its kinetic energy on O and 30% on W; and the lowest mode of the waves that double the cell, at L, is 110 cm⁻¹, with 75% of its kinetic energy on W and 19% on Al.", "A separate calculation of its harmonic spectrum, by frozen waves, found no imaginary mode at its own wavevectors.", "The remaining notes are on the crystal's structure and ground state.", "Another structure of this formula, one from Alexandria in space group P4_2/mnm, lies 22 meV per atom below the crystal."]}, "run_times": {"this_property": ["Drawing of randomly displaced supercells: 1 s on 4 vCPUs (Intel Xeon).", "r²SCAN single point, 102 runs: from 7 s (27 atoms, 12 k-points) to 22 s (45 atoms, 12 k-points) on 4 vCPUs (AMD EPYC), summing to 24 min.", "r²SCAN single point, 2 runs (45 atoms, 16 k-points): 9 s each on 16 vCPUs (AMD EPYC).", "r²SCAN DFPT permittivity and Born charges with their ground state (9 atoms, 150 k-points, further k-points of its own for the field's response): 12 s on 4 vCPUs (AMD EPYC).", "phono3py and FourPhonon, phonon Boltzmann transport with three-phonon scattering and randomly sampled four-phonon processes, after a fit of force constants to given forces (9 atoms, 1,331 three-phonon q-points): 4.8 min on 16 vCPUs (AMD EPYC).", "Together these used 3.0 vCPU-hours."]}}